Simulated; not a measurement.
{"formula": "SrMg14CoO16", "space_group": "Pmmm", "property": "magnetic ground state among collinear orders", "method": {"name": "r²SCAN+U (U = 2.3 eV on Co)", "program": "dft", "known_error": "On oxides and halides with a U in our tests, it told rightly whether a magnet has a net moment or is an antiferromagnet in 158 of 184, missed measured ordered moments by 0.3 μB on average, and gave an order to 10 of 11 that really have none. Its competing phases and elements may have used any of our builds. Put on one zero, their energies agreed within 0.13 meV per atom in nine of ten, but about one magnetic run in fifty ended in another state."}, "notes": ["The moments are spins alone, and a site's is that within a sphere whose radius is about 0.4 of its atom's shortest bond.", "A label such as O5 counts that element's sites, in the structure's order.", "In our tests on oxides, the gap in r²SCAN with a U missed measured ones by 0.5 eV on average, and was about as often too wide as too narrow."], "caution": "Some of these results are doubtful; see the notes after them.", "structure": {"cell": {"a": 4.344, "b": 8.541, "c": 8.575}, "sites": [["Sr", "1a", 0, 0, 0], ["Mg", "1c", 0, 0, 0.5], ["Mg", "1g", 0, 0.5, 0.5], ["Mg", "2o", 0.5, 0.2599, 0], ["Mg", "2p", 0.5, 0.2517, 0.5], ["Mg", "2s", 0.5, 0, 0.2598], ["Mg", "2t", 0.5, 0.5, 0.2507], ["Mg", "4u", 0, 0.2561, 0.2565], ["Co", "1e", 0, 0.5, 0], ["O", "1b", 0.5, 0, 0], ["O", "1d", 0.5, 0, 0.5], ["O", "1f", 0.5, 0.5, 0], ["O", "1h", 0.5, 0.5, 0.5], ["O", "2m", 0, 0.2706, 0], ["O", "2n", 0, 0.2537, 0.5], ["O", "2q", 0, 0, 0.2718], ["O", "2r", 0, 0.5, 0.2592], ["O", "4v", 0.5, 0.2504, 0.2496]], "relaxed_in": "r²SCAN+U (U = 2.3 eV on Co)", "starting_structure": "a calculated one from the Materials Project"}, "values": {"magnetic_order": "antiferromagnetic", "kind_of_order_is_decided_in_this_method": true, "net_moment_μB_per_formula_unit": 0.0, "site_moments_μB": {"Co": [2.51, -2.51], "O5": [0.04, -0.04], "O8": [0.04, -0.04]}, "list_of_orders": [{"order": "the ground state's order (spins opposed in all of the Co–Co pairs at 4.35 Å, all at 8.54 Å and none at 8.57 Å)", "energy_meV_per_magnetic_atom": -39}, {"order": "spins opposed in all of the Co–Co pairs at 4.35 Å, all at 8.54 Å and all at 8.57 Å", "energy_meV_per_magnetic_atom": -39}, {"order": "spins opposed in all of the Co–Co pairs at 4.35 Å, none at 8.54 Å and none at 8.57 Å", "energy_meV_per_magnetic_atom": -39}, {"order": "spins opposed in all of the Co–Co pairs at 4.35 Å, none at 8.54 Å and all at 8.57 Å", "energy_meV_per_magnetic_atom": -39}, {"order": "parallel spins", "energy_meV_per_magnetic_atom": 0}]}, "ground_state": {"method": "r²SCAN+U", "program": "dft", "energy_above_hull_meV_per_atom": 99}, "notes_on_the_results": {"notes": ["By their coarse meshes of k-points, the list's energies can be several meV off.", "Spins are opposed in all of the Co–Co pairs at 4.34 Å. The spins form alternating (110) layers, 3.9 Å apart. The pairs that O bridges at over 140° are Co–O–Co at 4.34 Å (180°), all opposed.", "This is the lowest state found from nine collinear starts. The list's distances and energies, per Co, are from rougher runs with fewer k-points, on the structure relaxed from parallel spins. With the two compared states relaxed and with the full k-points, this state lies 39 meV per Co below parallel spins. The list leaves out further states, from −0.6 up.", "The electrons with a U may settle in several states, and this is the lowest that a search found in this cell. The orbitals with a U have less symmetry than the starting structure, and the atoms were free to follow."]}}